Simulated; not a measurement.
{"formula": "Ru3Ir5", "space_group": "Cmmm", "property": "electric field gradients and quadrupole couplings", "method": {"name": "r²SCAN", "program": "dft", "known_error": "In our tests on 74 crystals, 83 quadrupole couplings of various elements lay typically 10% from the measured ones, and within 25% four times in five, though small ones can be far off."}, "notes": ["Spin–orbit coupling is left out, which can move the gradients at and beside Ir. In our tests it moved some heavy elements' by next to nothing, and Bi's in Bi₂Se₃ by over half."], "caution": "Some of these results are doubtful; see the notes after them.", "values": {"sites": null}, "structure": {"cell": {"a": 7.636, "b": 7.65, "c": 3.816}, "sites": [["Ru", "2a", 0, 0, 0], ["Ru", "4h", 0.2483, 0, 0.5], ["Ir", "2b", 0.5, 0, 0], ["Ir", "4e", 0.25, 0.25, 0], ["Ir", "4j", 0, 0.2486, 0.5]], "relaxed_in": "r²SCAN", "starting_structure": "a calculated one from the Alexandria database"}, "ground_state": {"method": "r²SCAN", "program": "dft", "energy_above_hull_meV_per_atom": 11, "magnetic_order": "none"}, "notes_on_the_results": {"notes": ["The gradients are for atoms at rest. Vzz is the tensor's principal value of largest size, in 10²¹ V/m², and η its asymmetry. C_Q is the size of eQVzz/h, for ¹⁹¹Ir, which has spin 3/2 and Q = +816 mb (Stone, IAEA, INDC(NDS)-0833, 2021). A site's number counts its element's sites in the structure's order. None is given as a value, since a gradient at Ir didn't settle.", "At Ir1, Vzz = +0.99 along c and η = 0.10, so ¹⁹¹Ir has C_Q = 19.6 MHz and its NQR line at 9.83 MHz. A coarser mesh of k-points changes it by 15%.", "At Ir2, Vzz = +0.91 at 16° to its shortest bond (to Ru) and η = 0.62, so ¹⁹¹Ir has C_Q = 18.0 MHz and its NQR line at 9.54 MHz. A coarser mesh of k-points changes it by 17%.", "The gradient at Ir3 didn't settle, since its Vzz of about +0.58 changes by 0.31 on a coarser mesh of k-points.", "By Löwdin's projections, Ir1's d orbitals hold 7.84 electrons, and dxy + dx²−y² − (dxz + dyz)/2 − dz² is −0.02, with z along the axis of Vzz; Ir2's d orbitals hold 7.82 electrons, and dxy + dx²−y² − (dxz + dyz)/2 − dz² is −0.01, with z along the axis of Vzz. These counts move charge from anions to cations, so they compare only between sites with like neighbours, and to about 0.03 electron. A positive imbalance makes Vzz more positive, but uneven p orbitals, which aren't counted, often outweigh it.", "Vzz at other sites: Ru1 +0.42, Ru2 −0.11. Vzz at Ru2 is unsure, since it changes much with the k-points.", "At another element's site that isn't called unsure, a coarser mesh of k-points may change the gradient by up to a quarter, or by 0.04 × 10²¹ V/m² where it is small."]}, "run_times": {"this_property": ["r²SCAN single point with electric field gradients, 2 runs (8 atoms, 800 eV cutoff): 47 s (1,584 k-points) and 92 s (3,564 k-points) on 16 vCPUs (AMD EPYC).", "r²SCAN single point (8 atoms, 800 k-points): 37 s on 4 vCPUs (Intel Xeon).", "Together these used 40 vCPU-minutes."]}}